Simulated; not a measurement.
{"formula": "VCo2Ni", "space_group": "P4/mmm", "property": "magnetic ground state among collinear orders", "method": {"name": "r²SCAN", "program": "dft", "known_error": "On metals of V to Ni other than oxides and halides in our tests, it told rightly whether a magnet has a net moment or is an antiferromagnet in 82 of 96, made strong magnets' net moments 14% too large on average, and gave moments to 13 of 22 that have no magnetic order. Its competing phases and elements may have used any of our builds. Put on one zero, their energies agreed within 0.13 meV per atom in nine of ten, but about one magnetic run in fifty ended in another state."}, "notes": ["The moments are spins alone, and a site's is that within a sphere whose radius is about 0.4 of its atom's shortest bond.", "Moments that are too large can reverse the polarisation's sign, as they do in iron.", "r²SCAN puts the magnetic metals Cr, Fe and Co too low in energy beside many of their compounds, so one that has been made can seem unstable, most of all where that element is among its competing phases.", "In our tests r²SCAN made most magnetic metals' net moments too large, a few by over half. A weak moment can be several times too large, and even a large one may not be real."], "caution": "Some of these results are doubtful; see the notes after them.", "values": {"magnetic_order": "ferrimagnetic", "kind_of_order_is_decided_in_this_method": true, "net_moment_μB_per_formula_unit": 0.89, "magnetisation_T": 0.24, "site_moments_μB": {"V": -1.05, "Co": 1.12, "Ni": 0.08}, "spin_polarisation_at_fermi_level_percent": -86, "list_of_orders": [{"order": "the ground state's order (spins opposed in all of the Co–V pairs at 2.48 Å, none of the Co–Co pairs at 2.50 Å, none at 3.49 Å and none at 3.53 Å)", "energy_meV_per_magnetic_atom": 0}, {"order": "spins opposed in none of the Co–Co pairs at 2.50 Å, all at 3.49 Å and none at 3.53 Å (no moment on V)", "energy_meV_per_magnetic_atom": 56}, {"order": "spins opposed in half of the Co–Co pairs at 2.50 Å, none at 3.49 Å and half at 3.53 Å (0.1 μB on V)", "energy_meV_per_magnetic_atom": 57}]}, "structure": {"cell": {"a": 3.533, "c": 3.485}, "sites": [["V", "1a", 0, 0, 0], ["Co", "2e", 0, 0.5, 0.5], ["Ni", "1c", 0.5, 0.5, 0]], "relaxed_in": "r²SCAN", "starting_structure": "a calculated one from the Alexandria database"}, "ground_state": {"method": "r²SCAN", "program": "dft", "energy_above_hull_meV_per_atom": 21}, "notes_on_the_results": {"notes": ["By their coarse meshes of k-points, the list's energies can be several meV off.", "The polarisation is averaged over about 0.1 eV, and is negative since it favours the minority spin.", "Another structure of this formula, one from the Materials Project in space group R-3m, lies 7 meV per atom below the crystal.", "Spins are opposed in all of the Co–V pairs at 2.48 Å and in none of the Co–Co pairs at 2.50 Å.", "This is the lowest state found from ten collinear starts. The list's distances and energies, per V or Co atom, are from rougher runs with fewer k-points, on the structure relaxed from parallel spins. Some spins of a parallel start turned over by themselves, so there is no relaxed parallel state to compare with. The list leaves out further states, from +62 up."]}}